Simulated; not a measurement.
{"formula": "FeBAs2O6", "space_group": "C2/c", "property": "orbital make-up of the electronic states", "method": {"name": "r²SCAN+U+rVV10 (U = 2.5 eV on Fe), with Löwdin's projections of the states", "program": "our DFT code", "known_error": "In our tests on eleven compounds of Cr to Ni, VASP's U, which acts on other orbitals than our DFT code's, gave the d states 1 to 9 points more of the valence edge, in one made the lowest empty state another band's, and moved the d states' centre up by up to 0.4 eV and the anion's p down by up to 0.6 in the five where those were compared, while another choice of orbitals often changes a share by 10 to 60% of itself."}, "notes": ["Our DFT code projects the states on free atoms' orbitals, made orthogonal by Löwdin's method, and our own script averages over energy, so counts and shares are approximate.", "A shell's centre is the mean energy of the middle 80% of its filled states, over all its element's atoms, and its marks are the means around their 10% and 90% points. Its count includes its share of the bonds, so a formally empty shell has one too.", "What a shell has below the lowest energy that is counted, as in the 2s bands of N, O and F, is left out, so its count can be short.", "Energies are from the valence-band top, and states are counted down to −12 eV, or −17 for As 4s. A shell may have gaps between its marks, so its centre is a mean and needn't be a level. Weight in a distant band can pull a mark far out, and the centre too.", "The U lowers the filled states of the shell that it acts on and raises the empty ones, so these figures depend on its size.", "The shares of the highest filled and the lowest empty state are means over any states that are degenerate with them. Those within 0.3 eV can differ, since a flatter band nearby can outweigh that state.", "The rest of the states lies in shells that aren't named, such as most elements' outer s, or in no orbital, as between the atoms. Most metals' empty p shells aren't projected on, so their neighbours' counts and shares take in part of that weight.", "The remaining notes are on the crystal's structure and ground state.", "In our tests on oxides, the gap in r²SCAN with a U missed measured ones by 0.5 eV on average, and was about as often too wide as too narrow.", "r²SCAN+U+rVV10 can choose the wrong magnetic order, or give one to a crystal that really has none."], "values": {"filled_shells": {"Fe 3d": {"electrons_per_atom": 5.7, "centre_eV": -5.92, "lower_mark_eV": -7.4, "upper_mark_eV": -2.0}, "B 2p": {"electrons_per_atom": 1.0, "centre_eV": -5.64, "lower_mark_eV": -8.1, "upper_mark_eV": -3.1}, "As 4s": {"electrons_per_atom": 1.4, "centre_eV": -7.13, "lower_mark_eV": -11.7, "upper_mark_eV": -0.5}, "As 4p": {"electrons_per_atom": 1.7, "centre_eV": -4.32, "lower_mark_eV": -7.4, "upper_mark_eV": -0.8}, "O 2p": {"electrons_per_atom": 5.0, "centre_eV": -3.57, "lower_mark_eV": -7.6, "upper_mark_eV": -0.9}}, "shares_within_0.3_eV_of_the_valence_band_top_percent": {"O 2p": 74, "Fe 3d": 9, "As 4s": 8, "As 4p": 6, "the rest": 2}, "shares_within_0.3_eV_of_the_conduction_band_bottom_percent": {"Fe 3d": 90, "O 2p": 7, "As 4p": 1, "the rest": 2}, "shares_of_the_highest_filled_state_percent": {"O 2p": 73, "As 4s": 9, "As 4p": 8, "Fe 3d": 8, "the rest": 2}, "shares_of_the_lowest_empty_state_percent": {"Fe 3d": 90, "O 2p": 4, "As 4p": 3, "the rest": 3}}, "structure": {"cell": {"a": 13.879, "b": 7.992, "c": 4.903, "beta": 110.89}, "sites": [["Fe", "4e", 0, 0.1146, 0.25], ["B", "4e", 0, 0.8013, 0.25], ["As", "8f", 0.1827, 0.3653, 0.1566], ["O", "8f", 0.0488, 0.2973, 0.0214], ["O", "8f", 0.0742, 0.0918, 0.6798], ["O", "8f", 0.1707, 0.4325, 0.492]], "relaxed_in": "r²SCAN+U+rVV10 (U = 2.5 eV on Fe)", "starting_structure": "a calculated one from the Alexandria database"}, "ground_state": {"method": "r²SCAN+U+rVV10", "program": "our DFT code", "energy_above_hull_meV_per_atom": 139, "magnetic_order": "antiferromagnetic"}, "run_times": {"this_property": ["Our DFT code, r²SCAN+U+rVV10 single point with density of states (20 atoms, 96 k-points, 972-point k-mesh for the density of states, spin-polarised): 3.1 min on 16 vCPUs (AMD EPYC)."]}}